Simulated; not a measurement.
{"formula": "Fe2TaS3", "space_group": "P2_1/m", "property": "orbital make-up of the electronic states", "method": {"name": "r²SCAN+rVV10, with Löwdin's projections of the states", "program": "our DFT code", "known_error": "In our tests on 61 crystals, our DFT code and VASP agreed within 0.05 eV on a centre and 1 point on a share nine times in ten, but another choice of orbitals often changes a share by 10 to 60% of itself, and typically moves a centre by 0.1 eV, or by 0.3 for an early metal's d and 0.7 for a metal's p."}, "notes": ["Our DFT code projects the states on free atoms' orbitals, made orthogonal by Löwdin's method, and our own script averages over energy, so counts and shares are approximate.", "A shell's centre is the mean energy of the middle 80% of its filled states, over all its element's atoms, and its marks are the means around their 10% and 90% points. Its count includes its share of the bonds, so a formally empty shell has one too.", "Energies are from the Fermi level, and states are counted down to −12 eV, or −17 for Ta 5d and S 3p. A shell may have gaps between its marks, so its centre is a mean and needn't be a level. Weight in a distant band can pull a mark far out, and the centre too.", "Densities of states are of both spins, and are converged to about 5%, except beside narrow peaks and in dips. Those at the Fermi level are averaged over about 0.1 eV, so beside a steep edge they take in its tail.", "The rest of the states lies in shells that aren't named, such as most elements' outer s, or in no orbital, as between the atoms. Most metals' empty p shells aren't projected on, so their neighbours' counts and shares take in part of that weight.", "These states are calculated without spin–orbit coupling, which would split Ta 5d.", "The remaining notes are on the crystal's structure and ground state.", "Without a U, r²SCAN+rVV10 can turn an insulating sulfide or selenide with moments into a metal, as r²SCAN did GaV₄S₈ in our tests, though most such metals had no gap in HSE06 either.", "r²SCAN+rVV10 can give a metal moments that are too large, or that the real one lacks, and can choose the wrong order.", "r²SCAN puts the magnetic metals Cr, Fe and Co too low in energy beside many of their compounds, so this crystal's energy above the hull may be too high."], "caution": "The crystal's structure or ground state is in some doubt; see the notes after the results.", "structure": {"cell": {"a": 6.927, "b": 3.376, "c": 9.422, "beta": 99.92}, "sites": [["Fe", "2e", 0.0548, 0.25, 0.4271], ["Fe", "2e", 0.5964, 0.25, 0.0838], ["Ta", "2e", 0.2545, 0.25, 0.7124], ["S", "2e", 0.5877, 0.25, 0.8336], ["S", "2e", 0.7149, 0.25, 0.4849], ["S", "2e", 0.9299, 0.25, 0.176]], "relaxed_in": "r²SCAN+rVV10", "starting_structure": "a guess, made by putting other elements into a known structure and scaling its cell"}, "values": {"filled_shells": {"Fe 3d": {"electrons_per_atom": 6.7, "centre_eV": -2.97, "lower_mark_eV": -5.4, "upper_mark_eV": -0.9}, "Ta 5d": {"electrons_per_atom": 4.0, "centre_eV": null, "lower_mark_eV": null, "upper_mark_eV": -0.9}, "S 3p": {"electrons_per_atom": 4.6, "centre_eV": -4.58, "lower_mark_eV": -6.6, "upper_mark_eV": -1.8}}, "states_at_the_fermi_level_per_eV_per_atom": 0.22, "mean_states_per_eV_per_atom_in_ranges_from_the_fermi_level": {"−1.5 to 0 eV": 0.5, "−0.3 to 0 eV": 0.18, "0 to 0.3 eV": 0.18, "0 to 1.5 eV": 0.57}, "shares_at_the_fermi_level_percent": {"Fe 3d": 56, "Ta 5d": 19, "S 3p": 18, "the rest": 6}, "states_at_the_fermi_level_per_eV_per_atom_of_its_element": {"Fe 3d": 0.37, "Ta 5d": 0.26, "S 3p": 0.081}}, "ground_state": {"method": "r²SCAN+rVV10", "program": "our DFT code", "energy_above_hull_meV_per_atom": 158, "magnetic_order": "ferrimagnetic", "kind_of_order_is_decided_in_this_method": false}, "notes_on_the_results": {"notes": ["Part of Ta 5d lies far down, among the s bands, which pull its lower mark down to −9.7 eV, and can pull its centre too, which comes out at −3.95 eV, so neither is given as a value.", "Within 1.5 eV of the Fermi level the density of states, per eV and atom and averaged over about 0.1 eV, is highest (1.00) at +1.30 eV. Within 1.5 eV of the Fermi level it is lowest (0.14) at +0.30 eV.", "The remaining notes are on the crystal's structure and ground state.", "The magnetic order is undecided, since the lowest states are too close to rank with confidence."]}, "run_times": {"this_property": ["Our DFT code, r²SCAN+rVV10 single point with density of states (12 atoms, 220 k-points, 1,330-point k-mesh for the density of states, spin-polarised): 80 s on 16 vCPUs (AMD EPYC)."]}}